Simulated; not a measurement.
{"formula": "CaFeO3", "space_group": "P2_1/c", "property": "surface energy and work function", "of": {"face": "(1 0 -1)", "termination": "2 O, with O at 0.80 Å beneath it as cut"}, "method": {"name": "r²SCAN on a slab", "program": "dft", "known_error": "In our r²SCAN tests on four faces of Fe and Ni, work functions were 0.25 to 1.0 eV too low, and Fe's mean surface energy matched measurement; other magnets' are untested."}, "notes": ["The slab was started in the crystal's magnetic order, and no other was tried at the face.", "The surface stress is rough: in our test on one face of a metal, it went from 0.8 to 1.9 N/m with the mesh and the thickness.", "The moments are sizes, for each element's outermost atoms, however deep those lie. Each is within a sphere whose radius is about 0.4 of its atom's shortest bond, so a change in that bond at the face changes the value by that alone.", "The slab's atoms weren't shaken in DFT, so any distortion that orders the orbitals at the face may have been missed. In our tests with a U on six faces whose ions have a choice of orbitals, shaking lowered two surface energies, by 12 and 23%.", "The slab is bare and stoichiometric. A learned potential (PET-OMat) chose its cut and starting positions, from which r²SCAN relaxed it. A reconstruction may have been missed, and no other thickness was tried.", "The remaining notes are on the crystal's structure and ground state.", "The measured crystal that matches it was made under high pressure, and may be only metastable at normal pressure.", "Without a U, r²SCAN can turn an insulating oxide or halide with moments into a metal.", "r²SCAN can give a metal moments that are too large, or that the real one lacks, and can choose the wrong order."], "caution": "Some of these results are doubtful; see the notes after them.", "structure": {"cell": {"a": 5.291, "b": 5.331, "c": 9.162, "beta": 125.28}, "sites": [["Ca", "4e", 0.2427, 0.0374, 0.75], ["Fe", "2a", 0, 0, 0], ["Fe", "2d", 0.5, 0, 0.5], ["O", "4e", 0.1761, 0.2179, 0.4652], ["O", "4e", 0.2471, 0.7116, 0.4654], ["O", "4e", 0.3121, 0.0117, 0.2451]], "relaxed_in": "r²SCAN", "starting_structure": "a calculated one from the Materials Project", "slab": {"atoms": 80, "thickness_A": 10.6, "surface_cell": {"a": 5.33, "b": 14.96, "gamma": 90.0}}}, "values": {"surface_energy_J_per_m2": 1.04, "work_function_eV": null, "tensile_surface_stress_averaged_over_directions_N_per_m": 1.9, "outer_atoms_move_out_from_slab_middle_A": {"O": -0.18}, "moment_within_spheres_of_topmost_atoms_μB": {"Fe": 2.81}, "their_moment_within_spheres_in_the_crystal_μB": {"Fe": {"least": 2.84, "greatest": 3.45}}}, "ground_state": {"method": "r²SCAN", "program": "dft", "energy_above_hull_meV_per_atom": 0, "magnetic_order": "antiferromagnetic", "kind_of_order_is_decided_in_this_method": false}, "notes_on_the_results": {"notes": ["The crystal has next to no gap, but the slab has one of 0.22 eV, and its Fermi level is taken at the middle of that. So its levels are unreliable, and aren't given as values.", "The cut breaks 15.0 Ca–O (2.36 to 2.55 Å) and 10.0 Fe–O (1.89 to 1.94 Å) bonds per nm², besides 5.0 Ca–O (2.99 Å) contacts, for the two new faces together.", "In r²SCAN+U (U = 2.5 eV on Fe) the crystal is a metal. Here it's relaxed and cut without the U, which our slabs keep only for closed shells, or for magnets with a clear gap. The slab's d or f electrons may still have settled in other orbitals than the crystal's, which isn't checked directly.", "Another cut of this face gives 1.03 J/m².", "The remaining notes are on the crystal's structure and ground state.", "The crystal's structure is within 0.1 Å of space group Pnma.", "Learned potentials relaxed some other structures of this formula and put them higher, and DFT didn't calculate them, so one may still be lower.", "The magnetic order is undecided, since the lowest states are too close to rank with confidence.", "A non-collinear magnetic order, of which none was calculated, is likely to be lower.", "In its magnetic order, a distortion shifts atoms by up to 0.02 Å, which is averaged out in the structure that is given."]}, "run_times": {"this_property": ["The learned potential PET-OMat, first guess at the structure, which DFT may not use (40 atoms): 10 s on 4 vCPUs (AMD EPYC).", "The learned potential PET-OMat, screening and relaxations of candidate slabs, 4 runs: from 86 s (at most 96 atoms, 1 face) to 4.5 min (at most 159 atoms, 4 faces) on 16 vCPUs, summing to 11 min.", "r²SCAN relaxation in a fixed cell, 4 runs (80 atoms, spin-polarised, cell with vacuum): from 3.7 min (21 k-points, 8 steps) to 8.2 min (28 k-points, 7 steps) on 16 vCPUs (AMD EPYC), summing to 20 min.", "r²SCAN single point, 7 runs (spin-polarised): from 4.0 min (80 atoms, 44 k-points, cell with vacuum) to 8.8 min (80 atoms, 66 k-points, cell with vacuum) on 16 vCPUs (AMD EPYC), summing to 42 min.", "r²SCAN single point with band energies, 2 runs (80 atoms, 44 k-points, spin-polarised, cell with vacuum): 6.4 min (bands at 18 k-points) and 8.0 min (bands at 22 k-points) on 16 vCPUs (AMD EPYC).", "Together these used 23 vCPU-hours.", "These runs were for 4 cuts of its faces together."]}}